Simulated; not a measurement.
{"formula": "YSc5In3", "space_group": "P6_3/mcm", "property": "a calculation that gave no result", "of": {"calculation": "magnetocrystalline anisotropy", "settings": {"functional": "r2SCAN", "self-consistent": false}}, "method": {"name": "magnetocrystalline anisotropy, for the crystal as relaxed in r²SCAN", "program": "dft"}, "caution": "The crystal's structure or ground state is in some doubt; see the notes after the results.", "structure": {"cell": {"a": 8.806, "c": 6.422}, "sites": [["Y", "2b", 0, 0, 0], ["Sc", "4d", "1/3", "2/3", 0], ["Sc", "6g", 0.3389, 0, 0.25], ["In", "6g", 0.6662, 0, 0.25]], "relaxed_in": "r²SCAN", "starting_structure": "a calculated one from the Alexandria database"}, "ground_state": {"method": "r²SCAN", "program": "dft", "energy_above_hull_meV_per_atom": 19, "magnetic_order": "ferromagnetic"}, "notes_on_the_results": {"notes": ["The anisotropy is not settled, since the spins' response to spin–orbit coupling could not be solved.", "The remaining notes are on the crystal's structure and ground state.", "DFT often gives a metal weak moments that the real one lacks, so this one's may not be real."]}, "run_times": {"this_calculation": ["r²SCAN single point with force-theorem magnetic anisotropy, stopped by an error (18 atoms, 150 k-points, spin-polarised): 46 s on 16 vCPUs (AMD EPYC)."]}}